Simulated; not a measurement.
{"formula": "In2Se3", "space_group": "Imm2", "property": "point defect", "of": {"defect": "O on Se's site", "site": ["Se", "4d", 0, 0.3473, 0.2102]}, "method": {"name": "HSE06 supercell at one k-point, with the atoms held where r²SCAN+rVV10 left them after a search in PBEsol, and corrected for its size", "program": "VASP 6.6.1, with our DFT code for the band gap and the permittivities, and pydefect 0.10.1 for the correction", "known_error": "This sort of defect wasn't checked systematically, but donors' levels deeper than 0.1 eV were 0.3 eV from measured ones on average, and anion vacancies' 0.5 eV; it binds localised holes less deeply than our study in r²SCAN, by up to 2 eV in the widest gaps."}, "notes": ["Charges from +2 to −2 were calculated, in a supercell of 50 atoms whose images lie 12.3 Å apart. There, at one mean-value k-point, away from Γ, VASP relaxed 19 defect structures with PBEsol, and then, with r²SCAN+rVV10, the best at each charge that the defect held. A relaxation stops, often at its first step in the second functional, once it is predicted to gain under 4 meV more in the first or 8 meV in the second, and that gain is counted. One that runs out of steps may have up to 50 meV left. The size correction (after Kumagai and Oba) uses a static permittivity of 9.5 to 16.2 by axis. Of two sites it is on the one that is lowest at a charge of 0, by 0.11 eV in PBEsol. Its other charges were started only there, and on another site its levels may differ.", "An electron that might trap itself beside it wasn't sought. Only the nearest neighbours are listed, so longer bonds may be left out."], "caution": "Some of these results are doubtful; see the notes after them.", "values": {"host_band_gap_eV": 1.13, "stable_charges": [1, 0], "transition_levels": [{"charges": "+1/0", "above_valence_band_eV": 0.06, "below_conduction_band_eV": 1.07}]}, "structure": {"cell": {"a": 4.084, "b": 12.31, "c": 5.777}, "sites": [["In", "4d", 0, 0.1584, 0], ["Se", "2a", 0, 0, 0.2767], ["Se", "4d", 0, 0.3473, 0.2102]], "relaxed_in": "r²SCAN+rVV10", "starting_structure": "a guess, made by putting other elements into another crystal's structure, and relaxing or resizing it with learned potentials"}, "ground_state": {"method": "r²SCAN+rVV10", "program": "our DFT code", "energy_above_hull_meV_per_atom": 14, "magnetic_order": "none"}, "notes_on_the_results": {"notes": ["VASP then ran HSE06 on two of the defect's structures and on the perfect cell, with the atoms held. Those are the states that were stable in r²SCAN or might become so, and the hybrid hasn't tested any other charge. The valence-band top is the perfect cell's highest level, moved by r²SCAN's step from its k-point to the true top, and the gap of 1.1 eV is HSE06's by our DFT code.", "As the Fermi level rises through the gap, the defect's charge goes from +1 to 0. (+1/0) lies 0.06 eV above the valence-band top and 1.07 eV below the conduction-band bottom. No negative state was found to be stable in the gap.", "Counting from the valence-band top, the study from r²SCAN+rVV10's energies, in the same gap, has (+1/0) at 0.18 eV. That study's energy at a charge of +1 isn't plain r²SCAN's, whose self-interaction tends to spread a carrier. The trapped hole's energy is taken from its orbital, as calculated in the same structure without that carrier.", "At a charge of 0, it has 3 In at 2.16 Å, where Se had 3 In at 2.64 Å, and lies 0.8 Å off the site. At a charge of +1, with one unpaired electron and 85% of the atoms' spin on two Se, it has 3 In at 2.12 to 2.15 Å, where Se had 3 In at 2.64 Å, and lies 0.8 Å off the site.", "The level (+1/0) lies so near the valence-band top that the charge +1 may not be stable.", "The remaining notes are on the crystal's structure and ground state.", "The crystal lies 14 meV per atom above another structure of this formula, one built by analogy with a form of In₂S₃, in space group I4_1/amd.", "Another structure of this formula, a measured one (COD 2106380) in space group P6_1, lies 10 meV per atom below the crystal.", "At its size, the gap in r²SCAN+rVV10 is typically 20 to 40% too narrow, by our tests, and can be under half the real one."]}, "run_times": {"this_property": ["Our DFT code, r²SCAN single point, 2 runs (5 atoms): 4 s (64 k-points) and 12 s (243 k-points) on 4 vCPUs.", "Our DFT code, r²SCAN single point with band energies, 2 runs (5 atoms, 144 k-points): 8 s (bands at 8 k-points) and 21 s (bands at 163 k-points) on 4 vCPUs.", "Our DFT code, HSE06 single point with band energies (5 atoms, 135 k-points, bands at 1 k-point): 65 s on 16 vCPUs (Intel Xeon).", "Our DFT code, r²SCAN single point with band energies (5 atoms, 135 k-points, bands at 4 k-points): 9 s on 4 vCPUs (Intel Xeon).", "Our DFT code, r²SCAN DFPT Γ-point phonons, permittivity and Born charges with their ground state (5 atoms, 243 k-points, further k-points of its own for the field's response): 67 s on 16 vCPUs (Intel Xeon).", "pydefect, finite-size charge corrections, 22 runs: 2 to 3 s each on 4 vCPUs, summing to 50 s.", "Its runs, timed or not, include those on the perfect crystal, and the semilocal search for the defect's structures."]}}